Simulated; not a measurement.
{"formula": "Co5ZnAl2B2", "space_group": "P4/mbm", "property": "magnetic ground state among collinear orders", "method": {"name": "r²SCAN", "program": "dft", "known_error": "On metals of V to Ni other than oxides and halides in our tests, it told rightly whether a magnet has a net moment or is an antiferromagnet in 82 of 96, made strong magnets' net moments 14% too large on average, and gave moments to 13 of 22 that have no magnetic order. Its competing phases and elements may have used any of our builds. Put on one zero, their energies agreed within 0.13 meV per atom in nine of ten, but about one magnetic run in fifty ended in another state."}, "notes": ["The moments are spins alone, and a site's is that within a sphere whose radius is about 0.4 of its atom's shortest bond.", "A label such as Co1 counts that element's sites, in the structure's order.", "r²SCAN puts the magnetic metals Cr, Fe and Co too low in energy beside many of their compounds, so one that has been made can seem unstable, most of all where that element is among its competing phases.", "Plain r²SCAN's moments in the antiferromagnetic metals that we tested were about right where the measured ones are large, but 1 to 2 μB too high where those are about 2 μB or less. Plain r²SCAN also gives moments, small or large, to many metals that have no magnetic order."], "caution": "Some of these results are doubtful; see the notes after them.", "values": {"magnetic_order": "antiferromagnetic", "kind_of_order_is_decided_in_this_method": false, "net_moment_μB_per_formula_unit": 0.0, "site_moments_μB": {"Co1": [0.39, -0.39], "Co2": [0.45, -0.45]}, "list_of_orders": [{"order": "the ground state's order (spins opposed in all of the Co1–Co2 pairs at 2.47 Å and half of the Co2–Co2 pairs at 2.76 Å)", "energy_meV_per_magnetic_atom": -1.7}, {"order": "spins opposed in all of the Co1–Co2 pairs at 2.47 Å and none of the Co2–Co2 pairs at 2.76 Å (0.3 μB on only 3/5 of the Co)", "energy_meV_per_magnetic_atom": -0.4}, {"order": "parallel spins on Co1 (0.4 μB on only 1/5 of the Co)", "energy_meV_per_magnetic_atom": 0}]}, "structure": {"cell": {"a": 8.48, "c": 2.784}, "sites": [["Co", "2c", 0, 0.5, 0.5], ["Co", "8j", 0.0705, 0.2186, 0.5], ["Zn", "2a", 0, 0, 0], ["Al", "4g", 0.1763, 0.6763, 0], ["B", "4g", 0.375, 0.875, 0]], "relaxed_in": "r²SCAN", "starting_structure": "a calculated one from the Alexandria database"}, "ground_state": {"method": "r²SCAN", "program": "dft", "energy_above_hull_meV_per_atom": 47}, "notes_on_the_results": {"notes": ["By their coarse meshes of k-points, the list's energies can be several meV off.", "The magnetic order is undecided, since the lowest states are too close to rank with confidence. The values are for one of them. Spins are opposed in all of the Co1–Co2 pairs at 2.46 Å and in none of the Co2–Co2 pairs at 2.53 Å. DFT often gives a metal weak moments that the real one lacks, so this one's may not be real.", "This is the lowest state found from nine collinear starts. The list's distances and energies, per Co, are from rougher runs with fewer k-points, on the structure relaxed from parallel spins. With the two compared states relaxed and with the full k-points, this state lies 2.6 meV per Co below the state whose large Co spins are parallel. The list leaves out the state without moments, which lies at +4.4."]}}